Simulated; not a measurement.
{"formula": "NaNbO3", "space_group": "Pm-3m", "property": "effective masses", "method": {"name": "r²SCAN without spin–orbit coupling or phonons, as the bare bands' conductivity masses, averaged over each edge's carriers at 300 K", "program": "The DFT code and BoltzTraP2 26.3.1", "known_error": "In our tests against HSE06 with spin–orbit coupling, r²SCAN's mean masses were 8% off for the electrons of 12 semiconductors and 13% off for the holes of nine, which were mostly too light."}, "notes": ["The distance to the next band is the least at one k-point, among the states within 0.1 eV of the edge.", "The remaining notes are on the crystal's structure and ground state.", "A measured crystal that otherwise matches it is reported with a distortion to a lower symmetry, which the calculated one lacks.", "A real form can lie above another if it is made at high pressure or temperature. DFT can also misrank two forms, as r²SCAN puts rutile above anatase, and hcp Co above bcc.", "The gap in r²SCAN is typically 20 to 30% too narrow, by our tests."], "values": {"electron_mass_mₑ": 0.45, "electron_density_of_states_mass_mₑ": 2.3, "effective_density_of_conduction_states_at_300_K_per_cm3": 9e+19, "conduction_bottom_at": "Γ", "distance_to_the_next_conduction_band_eV": 0.0, "hole_mass_mₑ": 1.9, "hole_density_of_states_mass_mₑ": 9.1, "effective_density_of_valence_states_at_300_K_per_cm3": 6.9e+20, "valence_top_at": "R", "distance_to_the_next_valence_band_eV": 0.0}, "structure": {"cell": {"a": 3.948}, "sites": [["Na", "1a", 0, 0, 0], ["Nb", "1b", 0.5, 0.5, 0.5], ["O", "3c", 0, 0.5, 0.5]], "relaxed_in": "r²SCAN", "starting_structure": "a calculated one from the Materials Project"}, "ground_state": {"method": "r²SCAN", "program": "dft", "energy_above_hull_meV_per_atom": 33, "magnetic_order": "none"}, "notes_on_the_results": {"notes": ["Three bands meet at the conduction bottom, to within 5 meV.", "Three bands meet at the valence top, to within 5 meV.", "The remaining notes are on the crystal's structure and ground state.", "The crystal lies 33 meV per atom above another structure of this formula, a measured one (COD 9013407) in space group R3c."]}, "run_times": {"this_property": ["r²SCAN single point with band energies, 7 runs (5 atoms, 128 k-points): from 4 s (bands at 2 k-points) to 21 s (bands at 244 k-points) on 4 vCPUs (Intel Xeon), summing to 79 s.", "BoltzTraP2, band interpolation and Boltzmann transport (5 atoms, 6 bands, 674 irreducible k-points): 37 s on 4 vCPUs (AMD EPYC).", "Together these used 7.7 vCPU-minutes."]}}